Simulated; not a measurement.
{"formula": "Y3Ir2In3", "space_group": "P-62m", "property": "orbital make-up of the electronic states", "method": {"name": "r²SCAN, with Löwdin's projections of the states", "program": "our DFT code", "known_error": "In our tests on 61 crystals, our DFT code and VASP agreed within 0.05 eV on a centre and 1 point on a share nine times in ten, but another choice of orbitals often changes a share by 10 to 60% of itself, and typically moves a centre by 0.1 eV, or by 0.3 for an early metal's d and 0.7 for a metal's p."}, "notes": ["Our DFT code projects the states on free atoms' orbitals, made orthogonal by Löwdin's method, and our own script averages over energy, so counts and shares are approximate.", "A shell's centre is the mean energy of the middle 80% of its filled states, over all its element's atoms, and its marks are the means around their 10% and 90% points. Its count includes its share of the bonds, so a formally empty shell has one too.", "Energies are from the Fermi level, and states are counted down to −12 eV, or −17 for Y 4d, In 5s and In 5p. A shell may have gaps between its marks, so its centre is a mean and needn't be a level. Weight in a distant band can pull a mark far out, and the centre too.", "Densities of states are of both spins, and are converged to about 5%, except beside narrow peaks and in dips. Those at the Fermi level are averaged over about 0.1 eV, so beside a steep edge they take in its tail.", "The rest of the states lies in shells that aren't named, such as most elements' outer s, or in no orbital, as between the atoms. Most metals' empty p shells aren't projected on, so their neighbours' counts and shares take in part of that weight.", "The d shell of Y is wide enough to take in part of the neighbours' states, so its weight in the filled states and at the Fermi level can be too high.", "These states are calculated without spin–orbit coupling, which would split In 5p and Ir 5d."], "structure": {"cell": {"a": 7.551, "c": 3.707}, "sites": [["Y", "3f", 0.4207, 0, 0], ["Ir", "2d", "1/3", "2/3", 0.5], ["In", "3g", 0.7636, 0, 0.5]], "relaxed_in": "r²SCAN", "starting_structure": "a calculated one from the Alexandria database"}, "values": {"filled_shells": {"Y 4d": {"electrons_per_atom": 2.1, "centre_eV": -2.42, "lower_mark_eV": -5.2, "upper_mark_eV": -0.4}, "Ir 5d": {"electrons_per_atom": 8.2, "centre_eV": -2.24, "lower_mark_eV": -3.3, "upper_mark_eV": -1.0}, "In 5s": {"electrons_per_atom": 1.1, "centre_eV": -5.76, "lower_mark_eV": -7.7, "upper_mark_eV": -1.9}, "In 5p": {"electrons_per_atom": 2.1, "centre_eV": -2.49, "lower_mark_eV": -5.9, "upper_mark_eV": -0.3}}, "states_at_the_fermi_level_per_eV_per_atom": 0.54, "mean_states_per_eV_per_atom_in_ranges_from_the_fermi_level": {"−1.5 to 0 eV": 0.64, "−0.3 to 0 eV": 0.58, "0 to 0.3 eV": 0.5, "0 to 1.5 eV": 0.44}, "shares_at_the_fermi_level_percent": {"In 5p": 38, "Y 4d": 31, "Ir 5d": 20, "In 5s": 2, "the rest": 8}, "states_at_the_fermi_level_per_eV_per_atom_of_its_element": {"Y 4d": 0.45, "Ir 5d": 0.45, "In 5s": 0.035, "In 5p": 0.55}}, "ground_state": {"method": "r²SCAN", "program": "our DFT code", "energy_above_hull_meV_per_atom": 48, "magnetic_order": "none"}, "notes_on_the_results": {"notes": ["Within 1.5 eV of the Fermi level the density of states, per eV and atom and averaged over about 0.1 eV, is highest (1.01) at −0.60 eV. It stays above half of that from −0.88 to +0.08 eV. Within 1.5 eV of the Fermi level it is lowest (0.32) at +1.15 eV."]}, "run_times": {"this_property": ["Our DFT code, r²SCAN single point with density of states (8 atoms, 360 k-points, 1,800-point k-mesh for the density of states): 76 s on 4 vCPUs (AMD EPYC)."]}}